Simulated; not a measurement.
{"formula": "ZrNBr", "space_group": "R-3m", "property": "point defect", "of": {"defect": "O on N's site"}, "method": {"name": "r²SCAN+rVV10 supercell at one k-point, searched from several starting structures in PBEsol, relaxed in VASP, given its energies by single points in our DFT code, corrected for its size, and set against HSE06's band edges", "program": "VASP 6.6.1 for the supercells' structures, with our DFT code for their energies, our DFT code for the band edges and the permittivity, and pydefect 0.10.1 for the correction", "known_error": "Twenty donors' levels were 0.15 eV from measured ones on average, but the seven deeper than 0.1 eV were 0.4 off and the worst 1.4; formation energies were 0.5 eV off for Schottky and Frenkel pairs, nearly all in halides, and a like calculation of neutral oxygen vacancies was 0.8 eV off. All those tests but the oxygen vacancies' had VASP's energies for the supercells, and not our DFT code's. The cells weren't relaxed again in our DFT code, which would usually change the energies only slightly."}, "notes": ["Charges from +1 to −1 were calculated, in a supercell of 48 atoms whose images lie 9.6 Å apart. There, at one mean-value k-point, away from Γ, VASP relaxed ten defect structures with PBEsol, and then, with r²SCAN+rVV10, the best at each charge that the defect held. A relaxation stops, often at its first step in the second functional, once it is predicted to gain under 4 meV more in the first or 8 meV in the second, and that gain is counted. One that runs out of steps may have up to 50 meV left. The size correction (after Kumagai and Oba) uses a static permittivity of 5.9 to 14.4 by axis.", "Only the nearest neighbours are listed, so longer bonds may be left out.", "The remaining notes are on the crystal's structure and ground state.", "The gap in r²SCAN+rVV10 is typically 20 to 30% too narrow, by our tests."], "caution": "Some of these results are doubtful; see the notes after them.", "values": {"host_band_gap_eV": 2.37, "stable_charges": [1, 0], "further_charges_may_be_stable": true, "transition_levels": [{"charges": "+1/0", "above_valence_band_eV": 2.27, "below_conduction_band_eV": 0.1, "kind": "shallow donor"}], "formation_energy_with_fermi_level_at_valence_band_top_eV": {"+1": -2.22, "0": 0.05}, "formation_energy_with_fermi_level_in_mid_gap_eV": -1.04, "growth_for_these_energies": {"favours_the_defect": "most", "chemical_potentials_from_elements_at_0_K_eV": {"O": -5.17, "N": -3.01}, "in_equilibrium_with": ["solid ZrBr₃", "solid ZrN from our own calculations", "solid ZrO₂ from the Materials Project"]}}, "structure": {"cell": {"a": 3.641, "c": 29.342}, "sites": [["Zr", "6c", 0, 0, 0.1224], ["N", "6c", 0, 0, 0.1961], ["Br", "6c", 0, 0, 0.3884]], "relaxed_in": "r²SCAN+rVV10", "starting_structure": "a calculated one from the Materials Project"}, "ground_state": {"method": "r²SCAN+rVV10", "program": "our DFT code", "energy_above_hull_meV_per_atom": 0, "magnetic_order": "none"}, "notes_on_the_results": {"notes": ["Aligned by the mean electrostatic potential, HSE06's valence-band top lies 0.40 eV below r²SCAN+rVV10's, and its conduction-band bottom 0.24 eV above r²SCAN+rVV10's, whose gap is 1.73 eV with the supercell's settings. Unless it is said below, a deep level stays put while those edges move, so its depth changes by that edge's shift.", "The formation energies and levels are from single points in our DFT code with r²SCAN+rVV10, at the same k-point, on the structures that VASP relaxed: the perfect cell's and the defect's at a charge of +1. The elements' energies are our DFT code's too, as the chemical potentials are. The structures, the spins, the orbitals that decide which states count and the band masses are VASP's. So are r²SCAN's own gap and band edges above.", "The level (+1/0) is shallow: no deeper state of its electron was found by a search that began in PBEsol, and a hydrogen-like model with a calculated band mass of 0.81 free-electron masses binds it by roughly 0.097 eV.", "At a charge of +1, it has 4 Zr at 2.19 to 2.25 Å, where N had 4 Zr at 2.15 Å.", "At a charge of −1 the extra electrons spread widely from each of the search's usual starting structures that settled in PBEsol, whose conduction band lies too low. So four distorted starting structures were relaxed again at a k-point where that band lies 0.48 eV higher. None gave a settled structure with those electrons localised in the gap. A DX centre isn't ruled out.", "Br₂, N₂ and O₂ are taken as no richer than at 1000 K and 1 bar, and all else is at 0 K. With the Fermi level less than 2.22 eV above the valence-band top its energy is below zero, so it would form until it had pushed the Fermi level back."]}, "run_times": {"this_property": ["Our DFT code, r²SCAN single point, 2 runs (6 atoms): 6 s (100 k-points) and 9 s (432 k-points) on 4 vCPUs (AMD EPYC).", "Our DFT code, r²SCAN single point with band energies, 2 runs (6 atoms, 100 k-points): 7 s (bands at 33 k-points) and 8 s (bands at 81 k-points) on 4 vCPUs (AMD EPYC).", "Our DFT code, HSE06 single point with band energies (6 atoms, 100 k-points, bands at 1 k-point): 21 s on 16 vCPUs (AMD EPYC).", "Our DFT code, r²SCAN single point with band energies (6 atoms, 169 k-points, bands at 4 k-points): 6 s on 4 vCPUs (AMD EPYC).", "Our DFT code, r²SCAN DFPT Γ-point phonons, permittivity and Born charges with their ground state (6 atoms, 169 k-points, further k-points of its own for the field's response): 14 s on 16 vCPUs (AMD EPYC).", "pydefect, finite-size charge corrections, 9 runs: 2 s each on 4 vCPUs (AMD EPYC), summing to 18 s.", "Our DFT code, r²SCAN+rVV10 single point, 2 runs (48 atoms, 1 k-point): 21 s (charged cell) and 21 s on 4 vCPUs (Intel Xeon).", "Our DFT code, r²SCAN+rVV10 single point with band energies (6 atoms, 169 k-points, bands at 4 k-points): 4 s on 4 vCPUs (Intel Xeon).", "Its runs, timed or not, include those on the perfect crystal, and any on an element, but not those behind its hull of competing phases."]}}